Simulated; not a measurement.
{"formula": "KRuF6", "space_group": "R-3m", "property": "Bader charges", "method": {"name": "r²SCAN, with Bader's analysis of the density", "program": "our DFT code", "known_error": "In our tests on over 100 crystals, our DFT code's and VASP's mean charges of an element differed by 0.01 e in the median, and by about 0.3 e at most, in perchlorates, where our DFT code's match a calculation with all the electrons."}, "notes": ["A Bader charge is not an oxidation state: in a salt it's usually smaller, and in an alloy it also counts how the atoms share the space.", "Our own script averages the atoms' charges, and gives any maximum of the density on a bond between two like atoms of a non-metal or metalloid to those atoms.", "The remaining notes are on the crystal's structure and ground state.", "r²SCAN can choose the wrong magnetic order, or give one to a crystal that really has none."], "caution": "The crystal's structure or ground state is in some doubt; see the notes after the results.", "values": {"mean_charges_e": {"K": 0.93, "Ru": 2.54, "F": -0.58}, "mean_basin_volumes_Å3": {"K": 19.2, "Ru": 9.3, "F": 15.1}}, "structure": {"cell": {"a": 7.52, "c": 7.303}, "sites": [["K", "3a", 0, 0, 0], ["Ru", "3b", 0, 0, 0.5], ["F", "18h", 0.1155, 0.8845, 0.6515]], "relaxed_in": "r²SCAN", "starting_structure": "a calculated one from the Materials Project"}, "ground_state": {"method": "r²SCAN", "program": "our DFT code", "energy_above_hull_meV_per_atom": 0, "magnetic_order": "antiferromagnetic"}, "notes_on_the_results": {"notes": ["The remaining notes are on the crystal's structure and ground state.", "Without a U, the gap in r²SCAN of a compound with moments on an open d shell can be several times too narrow.", "The ground state leaves out spin–orbit coupling, which is strong on Ru, and can change or remove the moments, and with them the order and any gap."]}, "run_times": {"this_property": ["Our DFT code, r²SCAN single point with Bader charges (16 atoms, 175 k-points, spin-polarised): 11 s on 16 vCPUs (AMD EPYC)."]}}